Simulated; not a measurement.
{"formula": "Au6AlSn", "space_group": "C2/m", "property": "plasma frequency and Fermi velocity", "method": {"name": "r²SCAN", "program": "The DFT code and BoltzTraP2 26.3.1", "known_error": "In our tests on 28 metals, its plasma frequencies missed the measured ones by 13% in the median and were mostly too high, most of all in the magnets Fe and FeSn, at 1.7 and 2.6 times the measured."}, "notes": ["BoltzTraP2 interpolated the bands from 1036 irreducible k-points. The sums over the Fermi surface are at 300 K, without spin–orbit coupling. The plasma frequency is Drude's, unscreened. All electrons are taken to have one mean free path λ, which isn't calculated. Correlations that make electrons heavier are left out."], "structure": {"cell": {"a": 7.438, "b": 7.24, "c": 6.568, "beta": 122.63}, "sites": [["Au", "4i", 0.2851, 0, 0.4633], ["Au", "8j", 0.0961, 0.2134, 0.7534], ["Al", "2a", 0, 0, 0], ["Sn", "2b", 0, 0.5, 0]], "relaxed_in": "r²SCAN", "starting_structure": "a calculated one from the Alexandria database"}, "values": {"plasma_frequency_eV": 6.27, "rms_fermi_velocity_1e5_m_per_s": 10.2, "resistivity_times_mean_free_path_1e-16_ohm_m2": 13.3, "lowest_plasma_frequency_eV": 6.01, "highest_plasma_frequency_eV": 6.63, "resistivity_times_mean_free_path_along_best_axis_1e-16_ohm_m2": 12.0, "resistivity_times_mean_free_path_along_worst_axis_1e-16_ohm_m2": 14.5}, "ground_state": {"method": "r²SCAN", "program": "dft", "energy_above_hull_meV_per_atom": 59, "magnetic_order": "none"}, "notes_on_the_results": {"notes": ["The plasma frequency is 6.63 eV along b, 6.17 at 2° from the normal to the bc plane and 6.01 at 2° from c, with a root mean square of 6.27. On their own k-mesh, these sums have 0.27 states per eV and atom at the Fermi level.", "The resistivity times λ is 12.0 × 10⁻¹⁶ Ω m² along b, 13.7 along [101] and 14.5 at 8° from [10−1], with a harmonic mean of 13.3."]}, "run_times": {"this_property": ["r²SCAN single point with band energies, 5 runs (8 atoms, 320 k-points): from 9 s (bands at 320 k-points) to 24 s (bands at 1,036 k-points) on 16 vCPUs, summing to 74 s.", "BoltzTraP2, band interpolation and Boltzmann transport, 3 runs (8 atoms, 4 bands): from 10 s (1,036 irreducible k-points) to 23 s (160 irreducible k-points) on 4 vCPUs (Intel Xeon), summing to 44 s.", "Together these used 23 vCPU-minutes."]}}